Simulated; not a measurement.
{"formula": "Sr2Ta2O7", "space_group": "Cmc2_1", "property": "Bader charges", "method": {"name": "r²SCAN, with Bader's analysis of the density", "program": "our DFT code", "known_error": "In our tests on over 100 crystals, our DFT code's and VASP's mean charges of an element differed by 0.01 e in the median, and by about 0.3 e at most, in perchlorates, where our DFT code's match a calculation with all the electrons."}, "notes": ["Sites are numbered by element in the order of the structure's list, and are given only where an element's atoms differ by 0.05 e or more.", "A Bader charge is not an oxidation state: in a salt it's usually smaller, and in an alloy it also counts how the atoms share the space.", "Our own script averages the atoms' charges, and gives any maximum of the density on a bond between two like atoms of a non-metal or metalloid to those atoms.", "The values leave out spin–orbit coupling.", "The remaining notes are on the crystal's structure and ground state.", "In a wide-gap oxide of Ti, V, Nb, Ta, Mo or W, the gap in r²SCAN is typically 0 to 15% below the measured edge of absorption, by our tests."], "structure": {"cell": {"a": 3.959, "b": 27.291, "c": 5.7}, "sites": [["Sr", "4a", 0, 0.0533, 0], ["Sr", "4a", 0, 0.2133, 0.4835], ["Ta", "4a", 0, 0.3402, 0.4918], ["Ta", "4a", 0, 0.4449, 0.9975], ["O", "4a", 0, 0.0471, 0.501], ["O", "4a", 0, 0.1494, 0.9979], ["O", "4a", 0, 0.292, 0.7231], ["O", "4a", 0, 0.2954, 0.2468], ["O", "4a", 0, 0.3985, 0.7515], ["O", "4a", 0, 0.403, 0.267], ["O", "4a", 0, 0.4978, 0.7411]], "relaxed_in": "r²SCAN", "starting_structure": "a calculated one from the Materials Project"}, "values": {"mean_charges_e": {"Sr": 1.66, "Ta": 3.0, "O": -1.33}, "charges_of_unlike_sites_e": {"O1": -1.34, "O2": -1.33, "O3": -1.31, "O4": -1.3, "O5": -1.31, "O6": -1.33, "O7": -1.39}, "mean_basin_volumes_Å3": {"Sr": 16.7, "Ta": 9.1, "O": 14.6}}, "ground_state": {"method": "r²SCAN", "program": "our DFT code", "energy_above_hull_meV_per_atom": 0, "magnetic_order": "none"}, "run_times": {"this_property": ["Our DFT code, r²SCAN single point with Bader charges (22 atoms, 160 k-points): 10 s on 16 vCPUs (AMD EPYC)."]}}